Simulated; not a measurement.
{"formula": "GaAl4Sb5", "space_group": "Imm2", "property": "self-trapping of a carrier as a small polaron", "of": {"carrier": "electron"}, "method": {"name": "r²SCAN+rVV10 supercell at one k-point, searched from several distortions in PBEsol, with the carrier's self-interaction avoided by taking its energy from an orbital of the distorted, neutral cell and its forces from a run with a twentieth of it", "program": "VASP 6.6.1, with our DFT code for the permittivities", "known_error": "In 34 cases in oxides and halides, of which only three were free holes, it agreed with measurement on whether a carrier traps itself."}, "notes": ["A starting distortion around a single atom was calculated for Ga and Al, and for no other element.", "Only a few of the crystal's bonds and sites were distorted, so a trap elsewhere isn't ruled out.", "The values leave out spin–orbit coupling.", "The remaining notes are on the crystal's structure and ground state.", "The gap in r²SCAN+rVV10 is typically 20 to 30% too narrow, by our tests.", "With spin–orbit coupling a gap in r²SCAN+rVV10 is usually too narrow, so it needn't be nearer the real one than the gap without."], "values": {"trapping_energy_eV": 0.0}, "structure": {"cell": {"a": 4.35, "b": 21.729, "c": 6.142}, "sites": [["Ga", "2a", 0, 0, 0], ["Al", "4d", 0, 0.1996, 0.0005], ["Al", "4d", 0, 0.4004, 0.0001], ["Sb", "2b", 0, 0.5, 0.7476], ["Sb", "4d", 0, 0.0994, 0.7503], ["Sb", "4d", 0, 0.2999, 0.7506]], "relaxed_in": "r²SCAN+rVV10", "starting_structure": "a calculated one from the Materials Project"}, "ground_state": {"method": "r²SCAN+rVV10", "program": "our DFT code", "energy_above_hull_meV_per_atom": 1, "magnetic_order": "none"}, "notes_on_the_results": {"notes": ["The supercell has 50 atoms, and its images lie 10.7 Å apart. In that cell, at one mean-value k-point, away from Γ, VASP relaxed three starting distortions with PBEsol, in which none bound the electron, and then the likeliest of them with r²SCAN+rVV10. In r²SCAN+rVV10, at that k-point, the undistorted cell's lowest empty orbital is 49% on Sb, 29% on Ga and 22% on Al, counting only what lies within spheres about the atoms, which would miss much of it if it is s-like.", "No self-trapped electron was found. From the likeliest starting structure it spread too far to count as localised in both functionals, even when the forces that it exerts on the atoms were artificially increased. So the trapping energy is given as 0. A large polaron, wider than the cell, isn't ruled out."]}, "run_times": {"this_property": ["Our DFT code, r²SCAN single point, 2 runs (10 atoms): 7 s (36 k-points) and 18 s (200 k-points) on 4 vCPUs (Intel Xeon).", "Our DFT code, r²SCAN single point with band energies, 3 runs (10 atoms, 36 k-points): from 9 s (bands at 10 k-points) to 20 s (bands at 62 k-points) on 4 vCPUs (Intel Xeon), summing to 43 s.", "Our DFT code, r²SCAN DFPT Γ-point phonons, permittivity and Born charges with their ground state (10 atoms, 64 k-points, 432-point k-mesh for the density and further k-points of its own for the field's response): 2.0 min on 16 vCPUs (AMD EPYC)."]}}